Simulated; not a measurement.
{"formula": "Mn2AsPO7", "space_group": "Cm", "property": "altermagnetism and spin splitting", "method": {"name": "r²SCAN+U (U = 1.7 eV on Mn)", "program": "dft", "known_error": "Its classing of a given order agreed with a second analysis for all 137 antiferromagnets in our tests, so it is as sure as the calculated order and structure."}, "notes": ["In the calculated order, spins are opposed in all of the Mn–Mn pairs at 3.35 Å and in none at 3.48 Å. The real crystal's pattern can be another.", "The remaining notes are on the crystal's structure and ground state.", "In our tests on oxides of divalent Mn or Ni, the gap in r²SCAN with a U was mostly too narrow, by up to 1.8 eV.", "r²SCAN+U can choose the wrong magnetic order, or give one to a crystal that really has none."], "values": {"is_altermagnet": false, "largest_spin_moment_within_a_sphere_μB": 4.21, "best_other_order_less_best_altermagnet_meV_per_magnetic_atom": -2.4}, "structure": {"cell": {"a": 6.672, "b": 8.681, "c": 4.696, "beta": 102.37}, "sites": [["Mn", "4b", 0, 0.1928, 0], ["As", "2a", 0.2756, 0, 0.5939], ["P", "2a", 0.7252, 0, 0.4122], ["O", "2a", 0.131, 0, 0.2576], ["O", "2a", 0.5264, 0, 0.5435], ["O", "2a", 0.8972, 0, 0.6876], ["O", "4b", 0.2263, 0.3546, 0.2288], ["O", "4b", 0.265, 0.162, 0.7825]], "relaxed_in": "r²SCAN+U (U = 1.7 eV on Mn)", "starting_structure": "a calculated one from the Open Quantum Materials Database"}, "ground_state": {"method": "r²SCAN+U", "program": "dft", "energy_above_hull_meV_per_atom": 5, "magnetic_order": "antiferromagnetic"}, "notes_on_the_results": {"notes": ["It isn't an altermagnet, since a translation takes one spin's atoms to the other's, which makes the two spins' bands the same at every k-point. Of the orders that were searched, the best altermagnet lies 2.4 meV per Mn higher. That compares the best order of each sort on the structure and k-points of the search's rougher runs, and so leaves out what each gains by relaxing."]}}